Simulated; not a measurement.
{"formula": "TbErO2(O2)", "space_group": "Cm", "property": "band gap", "method": {"name": "HSE06, without phonons or spin–orbit coupling", "program": "our DFT code", "known_error": "In our tests on crystals other than halides to which it gave 4 to 6 eV, HSE06 missed 14 measured band gaps by 0.4 eV on average, nearly always too narrow, and 28 edges of absorption by as much, either way."}, "notes": ["HSE06's band edges were sought on its k-mesh, at points where the ground state's bands lie at or near their edges, and where its own levels pointed to a narrower gap. So a place that symmetry doesn't fix is usually taken from those bands, and is only rough.", "Real 4f levels can lie within the gap, and absorb light below it.", "Coordinates of k are in the reciprocal axes of the conventional cell.", "The remaining notes are on the crystal's structure and ground state.", "Tb and Er are calculated as trivalent, with their 4f electrons held in the core, so those moments and levels are left out. Their PAW files are pslibrary's, regenerated with an added f projector that was set by agreement with VASP."], "values": {"band_gap_eV": 5.72, "gap_type": "indirect", "valence_top_at": "zone-boundary point k = (0.5, 0.5, −0.5)", "conduction_bottom_at": "zone-boundary point k = (0, 0, 0.5)", "least_direct_gap_eV": 5.97, "least_direct_gap_at": "near k = (1.02, 0.26, −0.41)"}, "structure": {"cell": {"a": 6.636, "b": 3.75, "c": 6.166, "beta": 97.12}, "sites": [["Tb", "2a", 0, 0, 0], ["Er", "2a", 0.3782, 0, 0.459], ["O", "2a", 0.0421, 0, 0.3788], ["O", "2a", 0.3379, 0, 0.0889], ["O", "2a", 0.6015, 0, 0.7866], ["O", "2a", 0.7792, 0, 0.6638]], "relaxed_in": "r²SCAN", "starting_structure": "a calculated one from the Open Quantum Materials Database"}, "ground_state": {"method": "r²SCAN", "program": "our DFT code", "energy_above_hull_meV_per_atom": 5, "band_gap_eV": 4.28, "magnetic_order_without_4f_moments": "none"}, "notes_on_the_results": {"notes": ["The remaining notes are on the crystal's structure and ground state.", "Tb's filled 4f level can really lie above the anions' bands, and narrow the gap greatly. Tb₂O₃'s measured optical gap is 3.8 eV (quoted by Gillen et al., arXiv:1208.0503), while in our test HSE06 gave 5.1 with Tb's 4f shell frozen."]}, "run_times": {"this_property": ["Our DFT code, HSE06 single point with band energies (6 atoms, 75 k-points, bands at 10 k-points): 51 s on 16 vCPUs (Intel Xeon)."]}}